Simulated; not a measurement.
{"formula": "YZrAs", "space_group": "I4/mmm", "property": "surface energy and work function", "of": {"face": "(1 0 1)", "terminations": ["half a plane of Y, with Zr at 0.71 Å beneath it as cut", "half a plane of Y, with As at 0.75 Å beneath it as cut"]}, "method": {"name": "r²SCAN on a slab", "program": "dft", "known_error": "In our r²SCAN tests on four faces of Fe and Ni, work functions were 0.25 to 1.0 eV too low, and Fe's mean surface energy matched measurement; other magnets' are untested."}, "notes": ["The slab was started in the crystal's magnetic order, and no other was tried at the face.", "The surface stress is rough: in our test on one face of a metal, it went from 0.8 to 1.9 N/m with the mesh and the thickness.", "The cut leaves half of one plane on each side, and a face that ends in a whole plane can have very different values.", "The slab's two sides differ, so its energy and stress are their means, and any pair of numbers is in the order of the terminations.", "The slab is bare and stoichiometric. A learned potential (PET-OMat) chose its cut and starting positions, from which r²SCAN relaxed it, with its middle held. A reconstruction may have been missed, and no other thickness was tried."], "caution": "The crystal's structure or ground state is in some doubt; see the notes after the results.", "structure": {"cell": {"a": 4.081, "c": 15.982}, "sites": [["Y", "4e", 0, 0, 0.1782], ["Zr", "4c", 0, 0.5, 0], ["As", "4e", 0, 0, 0.3689]], "relaxed_in": "r²SCAN", "starting_structure": "a calculated one, made by putting other elements into a structure from the Materials Project or the Crystallography Open Database and relaxing it with the learned potential PET-OMat", "slab": {"atoms": 36, "thickness_A": 11.9, "surface_cell": {"a": 4.08, "b": 16.49, "gamma": 90.0}}}, "values": {"mean_surface_energy_J_per_m2": 1.5, "work_function_eV": [3.21, 3.48], "mean_tensile_surface_stress_averaged_over_directions_N_per_m": 1.9, "outer_atoms_move_out_from_slab_middle_A": [{"Y": -0.11}, {"Y": -0.2}]}, "ground_state": {"method": "r²SCAN", "program": "dft", "energy_above_hull_meV_per_atom": 76, "magnetic_order": "ferromagnetic", "kind_of_order_is_decided_in_this_method": false}, "notes_on_the_results": {"notes": ["The cut breaks 13.4 Y–As (2.98 to 3.05 Å), 8.9 Y–Zr (3.50 Å), 5.9 Y–Y (3.69 Å), 5.9 Zr–As (2.92 Å) and 5.9 Zr–Zr (2.89 Å) bonds per nm², for the two new faces together.", "Another cut of this face gives 1.42 J/m², as the mean of its two sides.", "The remaining notes are on the crystal's structure and ground state.", "The magnetic order is undecided, since the lowest states are too close to rank with confidence. DFT often gives a metal weak moments that the real one lacks, so this one's may not be real."]}, "run_times": {"this_property": ["The learned potential PET-OMat, first guess at the structure, which DFT may not use (6 atoms): 7 s on 4 vCPUs (AMD EPYC).", "The learned potential PET-OMat, screening and relaxations of candidate slabs, 3 runs (at most 96 atoms): from 25 s (1 face) to 1.7 min (12 faces) on 16 vCPUs (Intel Xeon), summing to 3.1 min.", "r²SCAN relaxation in a fixed cell, 6 runs (spin-polarised, cell with vacuum): from 23 s (12 atoms, 81 k-points, 5 steps) to 19 min (24 atoms, 36 k-points, 8 steps) on 16 vCPUs, summing to 36 min.", "r²SCAN single point, 11 runs (spin-polarised): from 24 s (12 atoms, 196 k-points, cell with vacuum) to 17 min (36 atoms, 56 k-points, cell with vacuum) on 16 vCPUs, summing to 38 min.", "r²SCAN single point (6 atoms, 1,764 k-points): 71 s on 4 vCPUs (Intel Xeon).", "Together these used 21 vCPU-hours.", "These runs were for 5 cuts of its faces together."]}}